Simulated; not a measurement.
{"formula": "AlSBr", "space_group": "C2/m", "property": "refractive index and optical absorption", "method": {"name": "r²SCAN+rVV10 by independent particles, moved to HSE06's gap, without excitons, local fields, phonons or spin–orbit coupling", "program": "dft", "known_error": "In our tests on 54 crystals with direct gaps over 1.2 eV, it missed the refractive index measured below the gap by 3% on average, while Abbe numbers were about a quarter too high, and absorption near the edge was often only half the measured."}, "notes": ["Local fields would lower the index and the absorption most for light polarised perpendicular to its chains.", "Coordinates of k are in the reciprocal axes of the conventional cell.", "The remaining notes are on the crystal's structure and ground state.", "The gap in r²SCAN+rVV10 is typically 20 to 30% too narrow, by our tests."], "caution": "Some of these results are doubtful; see the notes after them.", "values": {"refractive_index_at_long_wavelengths": 1.96, "electronic_permittivity": 3.83, "refractive_index_at_589_nm": 2.0, "refractive_index_at_589_nm_by_polarisation": {"at 57° from a": 1.95, "along b": 2.0, "at 32° from c": 2.06}, "birefringence_at_long_wavelengths": 0.101, "birefringence_at_589_nm": 0.108, "abbe_number": 30, "onset_of_direct_absorption_at_1_per_μm_eV": 5.0, "onset_above_band_gap_eV": 0.72, "onset_of_direct_absorption_at_10_per_μm_eV": 5.76, "direct_absorption_at_589_nm_per_μm": 0, "efficiency_of_an_ideal_solar_cell_0.5_μm_thick_by_direct_absorption_percent": 0.0}, "structure": {"cell": {"a": 14.005, "b": 3.695, "c": 6.666, "beta": 115.66}, "sites": [["Al", "4i", 0.1744, 0, 0.0446], ["S", "4i", 0.3577, 0, 0.1791], ["Br", "4i", 0.1122, 0, 0.3046]], "relaxed_in": "r²SCAN+rVV10", "starting_structure": "a calculated one from the Alexandria database"}, "ground_state": {"method": "r²SCAN+rVV10", "program": "dft", "energy_above_hull_meV_per_atom": 15, "magnetic_order": "none"}, "notes_on_the_results": {"notes": ["Every transition is moved up by 0.60 eV, which makes the least direct gap 4.29 eV, as in HSE06. That is also its band gap.", "The transition across r²SCAN+rVV10's least direct gap, at a point near k = (0.49, 0, 0.08), is weak: its Kane energy 2|p|²/m is 0.02 eV, as a mean over polarisations. The first transition at that point whose mean Kane energy is 1 eV or more lies 1.76 eV higher.", "Direct absorption that is under 1 per μm, but can still matter in a thick piece, begins at the least direct gap of 4.29 eV.", "Some polarisation reaches 1 per μm at 4.89 eV, and at 5.12 eV all of them do, a spread of 0.22 eV. The first polarisation lies along b and the last at 20° from c, 90° apart.", "Up to 11 eV, the mean ε₂, smoothed by 0.1 eV, has a peak of 8.2 at 8.2 eV.", "Spin–orbit coupling, which is left out, narrows the band gap by 0.08 eV, and may move the onsets by as much.", "The onsets share the error of HSE06's gap. In our tests on crystals other than halides to which it gave 4 to 6 eV, HSE06 missed 14 measured band gaps by 0.4 eV on average, nearly always too narrow, and 28 edges of absorption by as much, either way.", "The remaining notes are on the crystal's structure and ground state.", "The crystal lies 15 meV per atom above another structure of this formula, one from Alexandria in space group Pca2_1."]}, "run_times": {"this_property": ["HSE06 single point with band energies (6 atoms, 36 k-points, bands at 4 k-points): 10 s on 16 vCPUs (Intel Xeon).", "r²SCAN+rVV10 single point with independent-particle optics (6 atoms, 120 k-points, 60-point k-mesh for the optics, 45 bands, k·p interpolation between the k-points): 36 s on 4 vCPUs (Intel Xeon).", "r²SCAN+rVV10 single point with independent-particle optics (6 atoms, 120 k-points, 1 k-point for the optics, 15 empty bands): 21 s on 4 vCPUs (Intel Xeon).", "Together these used 6.5 vCPU-minutes."]}}